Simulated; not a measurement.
{"formula": "K3V(O2)4", "space_group": "I-42m", "property": "orbital make-up of the electronic states", "method": {"name": "r²SCAN, with Löwdin's projections of the states", "program": "our DFT code", "known_error": "In our tests on 61 crystals, our DFT code and VASP agreed within 0.05 eV on a centre and 1 point on a share nine times in ten, but another choice of orbitals often changes a share by 10 to 60% of itself, and typically moves a centre by 0.1 eV, or by 0.3 for an early metal's d and 0.7 for a metal's p."}, "notes": ["Our DFT code projects the states on free atoms' orbitals, made orthogonal by Löwdin's method, and our own script averages over energy, so counts and shares are approximate.", "A shell's centre is the mean energy of the middle 80% of its filled states, over all its element's atoms, and its marks are the means around their 10% and 90% points. Its count includes its share of the bonds, so a formally empty shell has one too.", "What a shell has below the lowest energy that is counted, as in the 2s bands of N, O and F, is left out, so its count can be short.", "Energies are from the valence-band top, and states are counted down to −12 eV, or −17 for K 3p. A shell may have gaps between its marks, so its centre is a mean and needn't be a level. Weight in a distant band can pull a mark far out, and the centre too.", "The shares of the highest filled and the lowest empty state are means over any states that are degenerate with them. Those within 0.3 eV can differ, since a flatter band nearby can outweigh that state.", "The rest of the states lies in shells that aren't named, such as most elements' outer s, or in no orbital, as between the atoms. Most metals' empty p shells aren't projected on, so their neighbours' counts and shares take in part of that weight.", "The remaining notes are on the crystal's structure and ground state.", "The gap in r²SCAN is typically 20 to 30% too narrow, by our tests."], "values": {"filled_shells": {"K 3p": {"electrons_per_atom": 6.0, "centre_eV": -12.41, "lower_mark_eV": -12.7, "upper_mark_eV": -12.2}, "V 3d": {"electrons_per_atom": 2.8, "centre_eV": -3.57, "lower_mark_eV": -5.9, "upper_mark_eV": -1.8}, "O 2p": {"electrons_per_atom": 4.4, "centre_eV": -3.66, "lower_mark_eV": -6.1, "upper_mark_eV": -0.3}}, "shares_within_0.3_eV_of_the_valence_band_top_percent": {"O 2p": 98, "V 3d": 1, "the rest": 2}, "shares_within_0.3_eV_of_the_conduction_band_bottom_percent": {"V 3d": 80, "O 2p": 17, "the rest": 3}, "shares_of_the_highest_filled_state_percent": {"O 2p": 98, "V 3d": 1, "the rest": 1}, "shares_of_the_lowest_empty_state_percent": {"V 3d": 80, "O 2p": 13, "the rest": 6}}, "structure": {"cell": {"a": 6.703, "c": 7.592}, "sites": [["K", "2a", 0, 0, 0], ["K", "4d", 0, 0.5, 0.25], ["V", "2b", 0, 0, 0.5], ["O", "8i", 0.135, 0.135, 0.3162], ["O", "8i", 0.2043, 0.2043, 0.4866]], "relaxed_in": "r²SCAN", "starting_structure": "a calculated one from the Materials Cloud three-dimensional crystals database, as copied in the data set Massive Atomic Diversity"}, "ground_state": {"method": "r²SCAN", "program": "our DFT code", "energy_above_hull_meV_per_atom": 159, "magnetic_order": "none"}, "notes_on_the_results": {"notes": ["The highest energy at which K 3p holds most of the states is −12.09 eV, and the next band begins 5.45 eV above that."]}, "run_times": {"this_property": ["Our DFT code, r²SCAN single point with density of states (12 atoms, 6×6×6 k-mesh, 12×12×12 k-mesh for the density of states): 16 s on 16 vCPUs (AMD EPYC)."]}}